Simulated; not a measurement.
{"formula": "Na3TlPa2Se6", "space_group": "C2/m", "property": "band gap", "method": {"name": "HSE06, without phonons or spin–orbit coupling", "program": "dft", "known_error": "We have no test on such magnets, and in our tests on four magnetic dioxides of actinides HSE06 missed the measured gap by 0.3 eV on average."}, "notes": ["Whether the gap is direct is judged in the zone of the magnetic cell, which is twice as large as the crystal's primitive cell and folds its bands.", "Spin–orbit coupling, which is left out, splits a partly filled f shell, and may change this gap markedly.", "The remaining notes are on the crystal's structure and ground state.", "Few compounds of Pa have been made, so a missing competing phase is likelier than usual.", "A partly filled 5f shell has several states in r²SCAN, and a calculation can end in one that is up to 0.1 eV per atom above the lowest, with another gap and another ranking of the magnetic orders.", "r²SCAN puts the filled 5f levels of protactinium too high and the empty ones too low, so the real gap may be much wider than r²SCAN's.", "r²SCAN+rVV10 can choose the wrong magnetic order, or give one to a crystal that really has none."], "caution": "The crystal's structure or ground state is in some doubt; see the notes after the results.", "values": {"band_gap_eV": 1.56, "gap_type": "indirect", "least_direct_gap_eV": 1.94, "band_gap_with_spin_orbit_eV": null}, "structure": {"cell": {"a": 18.183, "b": 4.248, "c": 8.671, "beta": 99.93}, "sites": [["Na", "2a", 0, 0, 0], ["Na", "4i", 0.3466, 0, 0.6623], ["Tl", "2c", 0, 0, 0.5], ["Pa", "4i", 0.3359, 0, 0.1676], ["Se", "4i", 0.1714, 0, 0.0708], ["Se", "4i", 0.1787, 0, 0.6164], ["Se", "4i", 0.4873, 0, 0.224]], "relaxed_in": "r²SCAN+rVV10", "starting_structure": "a calculated one from the Alexandria database"}, "ground_state": {"method": "r²SCAN+rVV10", "program": "dft", "energy_above_hull_meV_per_atom": 60, "band_gap_eV": 0.66, "band_gap_with_spin_orbit_eV": 0.5, "magnetic_order": "antiferromagnetic"}, "notes_on_the_results": {"notes": ["HSE06 with spin–orbit coupling isn't set up here for magnets. The change that the coupling makes in r²SCAN+rVV10 would leave a gap of 1.41 eV, but what it does to this partly filled shell there needn't hold in HSE06.", "The remaining notes are on the crystal's structure and ground state.", "The ground state's moments on protactinium are the spins alone, without the orbital moments that spin–orbit coupling brings. The real moments on protactinium, and their order, may be quite different, or they may vanish.", "The ground state's band edges weren't searched for again with spin–orbit coupling, so its gap with that may be too wide."]}, "run_times": {"this_property": ["HSE06 single point with band energies, 2 runs (24 atoms, 18 k-points, bands at 6 k-points, spin-polarised): 25 to 26 min each on 32 vCPUs (Intel Xeon).", "PBEsol+U single point, 2 runs (24 atoms, 6 k-points, spin-polarised): 26 s to 1.7 min each on 4 vCPUs (Intel Xeon).", "PBEsol+U search for the lowest filling of the orbitals (24 atoms, 6 k-points, spin-polarised, light settings): 5.5 min on 4 vCPUs (Intel Xeon).", "Together these used 28 vCPU-hours."]}}